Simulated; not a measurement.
{"formula": "CuI", "space_group": "P-3m1", "property": "Seebeck coefficient against doping and temperature", "of": {"carriers": "holes"}, "method": {"name": "Boltzmann equation at a constant relaxation time, on r²SCAN's bands with spin–orbit coupling and without rVV10", "program": "The DFT code and BoltzTraP2 26.3.1", "known_error": "In our only tests with gaps over 1 eV in r²SCAN, on three oxides and TiCoSb, whose gaps reach 2.2 eV, it fell short of all 14 measured coefficients, typically by a third."}, "notes": ["BoltzTraP2 interpolated the bands from 92 k-points that symmetry leaves distinct, and misses further points near the edges by about 1 meV.", "Each mass is that of one parabolic band with as many holes and the same conductivity or Seebeck coefficient.", "The values without an axis are for grains of all orientations side by side.", "While one sign of carrier conducts, the coefficient depends on how the relaxation time changes with energy, and not on its length. The second set of values has scattering in proportion to the density of states, which in doped crystals missed measurements by more, nearly always falling short, and sometimes had the wrong sign.", "Doping only moves the Fermi level in the static crystal's bands, which is crude at 10²¹ per cm³. Phonon drag and polarons are left out, and whether the crystal can be so doped or so heated isn't calculated.", "The remaining notes are on the crystal's structure and ground state.", "r²SCAN binds monovalent Cu in halides too weakly against divalent Cu and the metal, by 0.3 to 0.5 eV for each Cu atom in our tests against measurement. So it makes the real CuCl, CuBr and CuI unstable, and halides with less Cu too stable.", "r²SCAN+rVV10 puts Cu's and Ag's filled d levels too high, so such a compound's gap is typically 1 to 2 eV too narrow, and can close.", "With spin–orbit coupling a gap in r²SCAN+rVV10 is usually too narrow, so it needn't be nearer the real one than the gap without."], "structure": {"cell": {"a": 4.095, "c": 7.211}, "sites": [["Cu", "2d", "1/3", "2/3", 0.0927], ["I", "2d", "1/3", "2/3", 0.7356]], "relaxed_in": "r²SCAN+rVV10", "starting_structure": "a calculated one from the Open Quantum Materials Database"}, "values": {"net_doping_per_cm3": [1e+18, 1e+19, 1e+20, 1e+21], "seebeck_coefficient_microvolt_per_K": {"300 K": [474, 281, 120, 53], "600 K": [601, 404, 224, 112], "900 K": [695, 498, 308, 164]}, "seebeck_coefficient_with_scattering_by_density_of_states_microvolt_per_K": {"300 K": [403, 211, 48, 8], "600 K": [507, 310, 125, 18], "900 K": [580, 382, 191, 47]}, "seebeck_coefficient_by_axis_microvolt_per_K": {"a": {"300 K": [472, 279, 116, 45], "600 K": [592, 396, 213, 98], "900 K": [681, 484, 294, 151]}, "c": {"300 K": [497, 304, 150, 89], "600 K": [666, 470, 291, 161], "900 K": [766, 568, 375, 205]}}, "conductivity_over_relaxation_time_1e18_per_ohm_m_s": {"300 K": [0.033, 0.32, 2.6, 13], "600 K": [0.022, 0.22, 1.9, 13], "900 K": [0.016, 0.16, 1.5, 12]}, "conductivity_over_relaxation_time_by_axis_1e18_per_ohm_m_s": {"a": {"300 K": [0.046, 0.44, 3.5, 16], "600 K": [0.029, 0.28, 2.5, 15], "900 K": [0.02, 0.2, 1.9, 13]}, "c": {"300 K": [0.0084, 0.083, 0.76, 7.8], "600 K": [0.0078, 0.078, 0.77, 8.3], "900 K": [0.0079, 0.08, 0.8, 8.2]}}, "fermi_level_below_the_valence_band_top_eV": {"300 K": [-0.08, -0.02, 0.07, 0.23], "600 K": [-0.23, -0.11, 0.02, 0.2], "900 K": [-0.42, -0.24, -0.06, 0.16]}, "conductivity_mass_in_electron_masses": {"300 K": [0.85, 0.87, 1.1, 2.1], "600 K": [1.3, 1.3, 1.5, 2.2], "900 K": [1.8, 1.8, 1.9, 2.4]}, "seebeck_mass_in_electron_masses": {"300 K": [0.86, 0.87, 0.97, 1.8], "600 K": [1.2, 1.2, 1.3, 2.1], "900 K": [1.6, 1.6, 1.7, 2.3]}, "highest_power_factor_over_relaxation_time_1e10_W_per_m_K2_s": {"300 K": 3.8, "600 K": 16, "900 K": 31}, "doping_at_that_power_factor_per_cm3": {"300 K": 1e+21, "600 K": 1e+21, "900 K": 1e+21}, "seebeck_coefficient_at_that_power_factor_microvolt_per_K": {"300 K": 53, "600 K": 112, "900 K": 164}, "with_a_coefficient_of_at_least_100_microvolt_per_K": {"highest_power_factor_over_relaxation_time_1e10_W_per_m_K2_s": {"300 K": 3.7}, "doping_at_that_power_factor_per_cm3": {"300 K": 6e+19}, "seebeck_coefficient_at_that_power_factor_microvolt_per_K": {"300 K": 146}}, "gap_of_these_bands_eV": 1.91}, "ground_state": {"method": "r²SCAN+rVV10", "program": "dft", "energy_above_hull_meV_per_atom": 13, "magnetic_order": "none"}, "notes_on_the_results": {"notes": ["The bands have a gap of 1.91 eV, against a gap of 2.14 eV without spin–orbit coupling.", "Within 0.3 eV of their top, the valence bands have maxima at Γ (one valley) and at Γ (one valley, 0.27 eV lower).", "The highest power factor is sought among the dopings of 10¹⁷ to 10²¹ per cm³ that give the coefficient the carriers' own sign, and leave the Fermi level within 0.5 eV of the gap. At 300, 600 and 900 K it is still rising at one of those limits. At 300 K its coefficient is under 100 μV/K in size, so the carriers' own conduction of heat would leave a poor thermoelectric."]}, "run_times": {"this_property": ["r²SCAN single point, 2 runs (4 atoms): 6 s (144 k-points) and 7 s (405 k-points) on 4 vCPUs (AMD EPYC).", "r²SCAN single point with band energies, 2 runs (4 atoms, 144 k-points): 5 s (bands at 3 k-points) and 7 s (bands at 69 k-points) on 4 vCPUs (AMD EPYC).", "r²SCAN+SOC single point with band energies, 3 runs (4 atoms, 144 k-points): from 21 s (bands at 19 k-points) to 48 s (bands at 50 k-points) on 4 vCPUs (Intel Xeon), summing to 95 s.", "BoltzTraP2, band interpolation and Boltzmann transport (4 atoms, 7 bands, 92 irreducible k-points): 6 s on 4 vCPUs (AMD EPYC).", "BoltzTraP2, band interpolation and search for valleys (4 atoms, 7 bands, 92 irreducible k-points): 4 s on 4 vCPUs (AMD EPYC).", "Together these used 8.7 vCPU-minutes."]}}